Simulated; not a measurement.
{"formula": "Rb2PaU2Se6", "space_group": "C2/m", "property": "electric field gradients and quadrupole couplings", "method": {"name": "r²SCAN+rVV10", "program": "dft", "known_error": "In our tests on 74 crystals, none a known magnet or with a U, 83 quadrupole couplings lay typically 10% from the measured ones, but small ones can be far off, and in four salts with nearly degenerate d orbitals Fe's Mössbauer splittings were mostly 1.6 to 3 times too large."}, "notes": ["The gradients are for atoms at rest. Vzz is the tensor's principal value of largest size. A coupling is the size of eQVzz/h, for the isotope's tabulated quadrupole moment Q (Stone, IAEA, INDC(NDS)-0833, 2021). A site's number counts its element's sites in the structure's order.", "Spin–orbit coupling is left out, which can move the gradients at and beside Pa and U. In our tests it moved some heavy elements' by next to nothing, and Bi's in Bi₂Se₃ by over half.", "The gradients are those of the magnetic state, whose order, uneven filling of the orbitals or slight distortion can give a site a gradient or an asymmetry that the structure's symmetry forbids. Where it makes a site's atoms differ, the largest is given. An NQR line leaves out the hyperfine field of that order, which would split it.", "The remaining notes are on the crystal's structure and ground state.", "Few compounds of Pa have been made, so a missing competing phase is likelier than usual.", "A partly filled 5f shell has several states in r²SCAN, and a calculation can end in one that is up to 0.1 eV per atom above the lowest, with another gap and another ranking of the magnetic orders.", "The ground state's moments on protactinium and uranium are the spins alone, without the orbital moments that spin–orbit coupling brings. The real moments on protactinium and uranium, and their order, may be quite different, or they may vanish.", "r²SCAN puts the filled 5f levels of protactinium and uranium too high and the empty ones too low, so the real gap may be much wider than r²SCAN's.", "The ground state's two gaps alone don't show whether spin–orbit coupling has inverted the bands.", "With spin–orbit coupling a gap in r²SCAN+rVV10 is usually too narrow, unless the bands are inverted, so it needn't be nearer the real one than the gap without.", "r²SCAN+rVV10 can choose the wrong magnetic order, or give one to a crystal that really has none."], "caution": "The crystal's structure or ground state is in some doubt; see the notes after the results.", "values": {"sites": {"Rb": {"Vzz_1e21_V_per_m2": -4.06, "asymmetry": 0.07, "Vzz_axis": "at 43° to its shortest bond (to Se)", "isotope": "87Rb", "quadrupole_coupling_size_MHz": 13.1, "highest_NQR_line_MHz": 6.56}, "Pa": {"Vzz_1e21_V_per_m2": null}, "U": {"Vzz_1e21_V_per_m2": null}, "Se1": {"Vzz_1e21_V_per_m2": -1.56, "asymmetry": 0.2}, "Se2": {"Vzz_1e21_V_per_m2": -0.89, "asymmetry": 0.64}}}, "structure": {"cell": {"a": 7.336, "b": 12.661, "c": 8.455, "beta": 106.87}, "sites": [["Rb", "4g", 0, 0.1683, 0], ["Pa", "2c", 0, 0, 0.5], ["U", "4h", 0, 0.334, 0.5], ["Se", "4i", 0.2593, 0, 0.301], ["Se", "8j", 0.2301, 0.1637, 0.6986]], "relaxed_in": "r²SCAN+rVV10", "starting_structure": "a calculated one from the Alexandria database"}, "ground_state": {"method": "r²SCAN+rVV10", "program": "dft", "energy_above_hull_meV_per_atom": 17, "magnetic_order": "ferromagnetic", "kind_of_order_is_decided_in_this_method": false}, "notes_on_the_results": {"notes": ["In 10²¹ V/m², Vzz comes out as +6.65 (asymmetry 0.31) at Pa and +9.57 (asymmetry 0.08) at U. That isn't given as a value, since the f shell may be partly filled, and this calculation can't be relied on for which of its orbitals are filled.", "The remaining notes are on the crystal's structure and ground state.", "The magnetic order is undecided, since the lowest states are too close to rank with confidence.", "The gap depends on the order: in r²SCAN+rVV10 and on the same k-points, another state, with opposed spins and no net moment, has a gap that is 0.07 eV wider."]}, "run_times": {"this_property": ["r²SCAN+rVV10 single point with electric field gradients (11 atoms, 100 k-points, spin-polarised): 46 s on 16 vCPUs (AMD EPYC)."]}}